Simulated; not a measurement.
{"formula": "K2MnO4", "space_group": "Pnma", "property": "relaxed structure and formation energy", "method": {"name": "r²SCAN+U (U = 1.7 eV on Mn)", "program": "dft", "known_error": "On oxides and halides with a U in our tests, it missed measured formation enthalpies by 0.03 eV per atom and volumes by 1% on average. Its competing phases and elements may have used one too. Put on one zero, their energies agreed within 0.13 meV per atom in nine of ten, but about one magnetic run in fifty ended in another state."}, "notes": ["A learned potential took the relaxation's first steps, and DFT finished it. No distortion of lower symmetry was looked for, except any that an order of spins or orbitals brings, so the crystal may be unstable against one.", "The hull is built from a list of measured and predicted phases of these elements, in the same method. Most of those were relaxed by a learned potential and then loosely by DFT, which in a few left the potential's cell as it was.", "The energies of the metals with a U, and of O₂, F₂ and Cl₂, each have a shift that is fitted to measured formation enthalpies.", "A label such as K1 counts that element's sites, in the structure's order.", "The formation energy is relative to bcc K, Mn's fitted energy and O₂'s fitted energy.", "In our tests on oxides, the gap in r²SCAN with a U missed measured ones by 0.5 eV on average, and was about as often too wide as too narrow.", "r²SCAN+U can choose the wrong magnetic order, or give one to a crystal that really has none."], "caution": "Some of these results are doubtful; see the notes after them.", "structure": {"cell": {"a": 7.628, "b": 5.812, "c": 10.321}, "sites": [["K", "4c", 0.0145, 0.25, 0.1965], ["K", "4c", 0.3377, 0.25, 0.9133], ["Mn", "4c", 0.2708, 0.25, 0.5785], ["O", "4c", 0.2038, 0.25, 0.427], ["O", "4c", 0.4848, 0.25, 0.5818], ["O", "8d", 0.1919, 0.0218, 0.6513]], "relaxed_in": "r²SCAN+U (U = 1.7 eV on Mn)", "before_relaxation": {"source": "a calculated one from the Materials Project", "space_group": "Pnma", "cell": {"a": 7.62, "b": 5.816, "c": 10.3}, "sites": [["K", "4c", 0.0127, 0.25, 0.1962], ["K", "4c", 0.3382, 0.25, 0.9138], ["Mn", "4c", 0.2709, 0.25, 0.5796], ["O", "4c", 0.2004, 0.25, 0.4281], ["O", "4c", 0.486, 0.25, 0.5808], ["O", "8d", 0.193, 0.0213, 0.6537]]}}, "values": {"formation_energy_eV_per_atom": -1.686, "energy_above_hull_meV_per_atom": 0, "band_gap_eV": 0.27, "gap_is_direct": true, "least_direct_gap_eV": 0.27, "density_g_per_cm3": 2.86, "volume_Å3_per_atom": 16.34, "magnetic_order": "ferromagnetic", "kind_of_order_is_decided_in_this_method": false, "net_moment_μB_per_formula_unit": 1.0, "dimensions_of_bonding": 3, "is_polar": false, "nearest_neighbours_Å": {"Mn–O": 1.63, "K–O": 2.69}, "neighbours": {"K1": "9 O at 2.69 to 3.14 Å", "K2": "10 O at 2.69 to 3.24 Å [1 more O at 3.60 Å]", "Mn": "4 O (1 at 1.63 and 3 at 1.64 Å) [MnO₄ tetrahedron]", "O1": "1 Mn at 1.64 Å and 5 K at 2.69 to 3.24 Å", "O2": "1 Mn at 1.63 Å and 4 K (1 at 2.69, 1 at 2.88 and 2 at 3.14 Å)", "O3": "1 Mn at 1.64 Å and 5 K at 2.73 to 3.21 Å"}, "shortest_distances_of_other_pairs_Å": {"K–Mn": 3.3, "K–K": 3.82}, "lowest_mixture_of_other_formulas": [{"formula": "K3MnO4", "space_group": "Pnma", "share_of_atoms": 0.381, "formation_energy_eV_per_atom": -1.818, "structure_is_by_analogy": true}, {"formula": "K2Mn3O7", "space_group": "P-1", "share_of_atoms": 0.381, "formation_energy_eV_per_atom": -1.939, "structure_is_by_analogy": true}, {"formula": "KO2", "space_group": "Immm", "share_of_atoms": 0.238, "formation_energy_eV_per_atom": -1.043, "structure_is_by_analogy": true}], "energy_above_that_mixture_meV_per_atom": -6}, "measured": ["Measured: density 2.8 g/cm³ (296 K).", "Measured: formation enthalpy -1180 kJ/mol (orthorhombic).", "Measured: formation enthalpy -1180 kJ/mol, or -1.747 eV/atom (orthorhombic).", "Measured: volume 16.65 Å³/atom (diffraction)."], "notes_on_the_results": {"notes": ["Learned potentials relaxed some other structures of this formula and put them higher, and DFT didn't calculate them. The nearest is in space group P2_1/c, and is estimated to lie about 75 meV per atom higher.", "The relaxed crystal is itself among the listed phases, one from the Materials Project, and the Materials Project or the COD lists a sample in its space group.", "The magnetic order is undecided, since the lowest states are too close to rank with confidence.", "The gap depends on the order: in r²SCAN+U and on the same k-points, another state, with opposed spins and no net moment, has a gap that is 0.20 eV wider.", "Occupations of the d shells' natural orbitals, out of 1 for each spin, with U = 1.7 eV on Mn: Mn, majority 0.99, 0.54, 0.52 × 2, 0.48 and minority 0.46 × 2, 0.45, 0.41, 0.34.", "The electrons with a U may settle in several states, and this is the lowest that a search found in this cell.", "The band gap is direct, at Γ. Both edges of the gap belong to the majority spin."]}, "run_times": {"relaxation_and_ground_state": ["The learned potential PET-OMat, first guess at the structure, which DFT may not use (28 atoms): 9 s on 4 vCPUs (Intel Xeon).", "r²SCAN+U single point, 8 runs (28 atoms): from 16 s (24 k-points, spin-polarised) to 1.9 min (90 k-points, spin-polarised) on 4 vCPUs, summing to 5.8 min.", "r²SCAN+U single point, 18 runs (spin-polarised): from 13 s (28 atoms, 48 k-points, light settings) to 38 s (56 atoms, 24 k-points, light settings) on 16 vCPUs (AMD EPYC), summing to 7.1 min.", "r²SCAN+U search for the lowest filling of the orbitals, 2 runs (28 atoms, 8 k-points, spin-polarised, light settings): 13 s to 7.1 min each on 4 vCPUs.", "r²SCAN+U relaxation (28 atoms, 54 k-points, spin-polarised, 6 steps): 64 s on 4 vCPUs (AMD EPYC 9R45).", "r²SCAN+U single point with band energies (28 atoms, 90 k-points, bands at 80 k-points, spin-polarised): 36 s on 16 vCPUs (AMD EPYC).", "r²SCAN+U single point with band energies (28 atoms, 90 k-points, bands at 4 k-points, spin-polarised): 49 s on 4 vCPUs (Intel Xeon 6975P-C).", "Together these used 3.1 vCPU-hours."]}}